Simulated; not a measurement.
{"formula": "YMoO3", "space_group": "Pnma", "property": "phonon spectrum", "method": {"name": "harmonic phonons by finite displacements in r²SCAN+U", "program": "The DFT code for the forces and phonopy 4.13 for the interpolation, with our own scripts for the force constants and sums", "known_error": "In our tests of r²SCAN on magnetic insulators, mostly with a U, the highest optical frequency at Γ, without any longitudinal shift, was typically 1% from the measured one and at worst 35% (17 crystals), and the entropy, which lacks the spins' part, up to 22% too low (4)."}, "notes": ["The force constants are from frozen waves at 8 distinct wavevectors, on a superlattice that is at least 10 Å across.", "The LO–TO splitting is from Born charges and ε∞ found by perturbation theory with PBEsol+U, on the crystal as relaxed in PBEsol+U, with a U of 4.38 eV on Mo, so the longitudinal modes and the highest frequency are less sure than the rest.", "The optical frequencies at Γ are without the shift of the longitudinal modes.", "The sums over the modes are given whether or not the crystal survives to each temperature, and leave out anharmonicity, thermal expansion and the spins' part.", "An instability between the calculated wavevectors could be missed, as could a weak one to a uniform strain.", "The Debye temperature is that of a Debye spectrum with the same mean frequency, and can lie far from the usual one, which rests on the sound waves.", "The dispersion's lines are in the reciprocal axes of the conventional cell, and run from Γ up to the wave that doubles the primitive cell. A point with * is interpolated, which is least sure for the lowest branches, and can make a real mode imaginary. At ζ = 0 the longitudinal modes have their shift for that direction.", "Wavevectors q are in the reciprocal axes of the conventional cell.", "The remaining notes are on the crystal's structure and ground state.", "The gap in r²SCAN+U may be too narrow, but a U on Mo or W can also open a gap in a crystal that is really a metal.", "r²SCAN+U can choose the wrong magnetic order, or give one to a crystal that really has none."], "caution": "The crystal's structure or ground state is in some doubt; see the notes after the results.", "values": {"has_imaginary_modes": false, "highest_frequency_cm-1": 686, "optical_frequencies_at_gamma_cm-1": [65, 80, 104, 106, 125, 132, 132, 148, 153, 156, 159, 165, 170, 193, 210, 210, 214, 228, 244, 255, 261, 262, 268, 268, 274, 278, 302, 306, 312, 317, 349, 355, 382, 401, 402, 408, 417, 435, 444, 447, 448, 460, 487, 493, 505, 509, 511, 512, 520, 527, 541, 560, 583, 591, 633, 674, 676], "highest_longitudinal_frequency_at_gamma_cm-1": 684, "frequencies_at_zone_boundary_cm-1": {"q = (0, 0, 1/2)": [47, 47, 95, 95, 98, 98, 117, 117, 131, 131, 143, 143, 181, 181, 184, 184, 194, 194, 204, 204, 211, 211, 250, 250, 250, 250, 274, 274, 282, 282, 311, 311, 349, 349, 372, 372, 392, 392, 412, 412, 419, 419, 450, 450, 492, 492, 504, 504, 532, 532, 550, 550, 555, 555, 564, 564, 661, 661, 672, 672], "q = (0, 1/2, 0)": [60, 60, 75, 75, 80, 80, 125, 125, 132, 132, 140, 140, 172, 172, 176, 176, 210, 210, 216, 216, 224, 224, 226, 226, 263, 263, 294, 294, 296, 296, 303, 303, 334, 334, 360, 360, 408, 408, 416, 416, 445, 445, 451, 451, 487, 487, 507, 507, 517, 517, 530, 530, 536, 536, 587, 587, 637, 637, 675, 675], "q = (1/2, 0, 0)": [67, 67, 93, 93, 94, 94, 115, 115, 127, 127, 151, 151, 176, 176, 185, 185, 204, 204, 205, 205, 224, 224, 229, 229, 243, 243, 267, 267, 300, 300, 319, 319, 334, 334, 372, 372, 389, 389, 412, 412, 438, 438, 444, 444, 494, 494, 503, 503, 518, 518, 552, 552, 557, 557, 564, 564, 657, 657, 685, 685], "q = (1/2, 1/2, 0)": [70, 70, 70, 70, 115, 115, 115, 115, 147, 147, 147, 147, 177, 177, 177, 177, 209, 209, 209, 209, 225, 225, 225, 225, 247, 247, 247, 247, 313, 313, 313, 313, 344, 344, 344, 344, 407, 407, 407, 407, 439, 439, 439, 439, 509, 509, 509, 509, 536, 536, 536, 536, 559, 559, 559, 559, 671, 671, 671, 671], "q = (1/2, 0, 1/2)": [72, 72, 74, 74, 105, 105, 120, 120, 139, 139, 145, 145, 156, 156, 170, 170, 173, 173, 188, 188, 224, 224, 225, 225, 229, 229, 272, 272, 326, 326, 345, 345, 349, 349, 378, 378, 389, 389, 419, 419, 430, 430, 448, 448, 491, 491, 504, 504, 514, 514, 517, 517, 538, 538, 566, 566, 660, 660, 669, 669], "q = (0, 1/2, 1/2)": [92, 92, 92, 92, 104, 104, 126, 126, 137, 137, 138, 138, 163, 163, 171, 171, 195, 195, 209, 209, 222, 222, 230, 230, 238, 238, 277, 277, 297, 297, 308, 308, 342, 342, 362, 362, 397, 397, 415, 415, 425, 425, 445, 445, 500, 500, 529, 529, 533, 533, 535, 535, 555, 555, 563, 563, 663, 663, 669, 669], "q = (1/2, 1/2, 1/2)": [97, 97, 97, 97, 109, 109, 109, 109, 142, 142, 142, 142, 154, 154, 154, 154, 172, 172, 172, 172, 218, 218, 218, 218, 263, 263, 263, 263, 338, 338, 338, 338, 349, 349, 349, 349, 410, 410, 410, 410, 437, 437, 437, 437, 510, 510, 510, 510, 522, 522, 522, 522, 546, 546, 546, 546, 666, 666, 666, 666]}, "dispersion_cm-1": {"(ζ, 0, 0)": {"ζ = 0": [0, 0, 0, 65, 80, 104, 106, 129, 132, 132, 148, 153, 156, 159, 165, 170, 209, 210, 210, 219, 228, 244, 255, 261, 262, 268, 268, 274, 278, 302, 312, 312, 317, 355, 376, 382, 401, 402, 408, 417, 435, 445, 447, 448, 469, 487, 493, 507, 509, 511, 512, 520, 541, 560, 583, 591, 633, 674, 676, 684], "ζ = 1/4*": [49, 54, 69, 77, 95, 104, 118, 119, 128, 128, 150, 153, 156, 157, 174, 184, 193, 201, 206, 220, 228, 233, 240, 247, 255, 260, 270, 281, 290, 297, 312, 314, 326, 347, 372, 377, 394, 396, 410, 416, 438, 441, 444, 447, 483, 490, 495, 509, 511, 519, 529, 530, 545, 561, 576, 585, 638, 672, 680, 685], "ζ = 1/2": [67, 67, 93, 93, 94, 94, 115, 115, 127, 127, 151, 151, 176, 176, 185, 185, 204, 204, 205, 205, 224, 224, 229, 229, 243, 243, 267, 267, 300, 300, 319, 319, 334, 334, 372, 372, 389, 389, 412, 412, 438, 438, 444, 444, 494, 494, 503, 503, 518, 518, 552, 552, 557, 557, 564, 564, 657, 657, 685, 685]}, "(0, ζ, 0)": {"ζ = 0": [0, 0, 0, 65, 80, 104, 125, 131, 132, 132, 148, 153, 156, 165, 170, 190, 193, 210, 210, 214, 228, 244, 261, 262, 267, 268, 268, 274, 278, 302, 306, 312, 317, 349, 355, 382, 401, 402, 417, 435, 439, 445, 447, 448, 460, 487, 505, 509, 511, 512, 520, 527, 541, 560, 583, 591, 626, 633, 674, 676], "ζ = 1/4*": [30, 37, 62, 72, 73, 106, 109, 124, 133, 136, 148, 153, 157, 166, 177, 191, 201, 202, 208, 214, 228, 232, 244, 245, 265, 266, 285, 285, 286, 303, 304, 308, 323, 344, 354, 374, 404, 407, 418, 420, 446, 446, 446, 457, 464, 501, 503, 508, 510, 512, 524, 525, 539, 554, 584, 590, 630, 636, 674, 676], "ζ = 1/2": [60, 60, 75, 75, 80, 80, 125, 125, 132, 132, 140, 140, 172, 172, 176, 176, 210, 210, 216, 216, 224, 224, 226, 226, 263, 263, 294, 294, 296, 296, 303, 303, 334, 334, 360, 360, 408, 408, 416, 416, 445, 445, 451, 451, 487, 487, 507, 507, 517, 517, 530, 530, 536, 536, 587, 587, 637, 637, 675, 675]}, "(0, 0, ζ)": {"ζ = 0": [0, 0, 0, 65, 80, 104, 106, 125, 132, 132, 152, 153, 156, 159, 165, 193, 206, 210, 210, 214, 228, 247, 255, 261, 262, 268, 274, 278, 280, 302, 306, 316, 317, 349, 355, 386, 401, 402, 408, 417, 435, 445, 447, 460, 487, 488, 493, 505, 511, 512, 512, 520, 527, 560, 583, 591, 633, 667, 674, 676], "ζ = 1/4*": [35, 43, 58, 100, 100, 101, 111, 113, 128, 132, 144, 150, 153, 168, 169, 185, 194, 200, 209, 223, 224, 224, 256, 260, 265, 265, 271, 277, 279, 282, 310, 312, 335, 347, 363, 381, 395, 401, 406, 416, 423, 436, 445, 456, 490, 493, 499, 506, 520, 520, 525, 533, 543, 559, 576, 584, 640, 669, 673, 675], "ζ = 1/2": [47, 47, 95, 95, 98, 98, 117, 117, 131, 131, 143, 143, 181, 181, 184, 184, 194, 194, 204, 204, 211, 211, 250, 250, 250, 250, 274, 274, 282, 282, 311, 311, 349, 349, 372, 372, 392, 392, 412, 412, 419, 419, 450, 450, 492, 492, 504, 504, 532, 532, 550, 550, 555, 555, 564, 564, 661, 661, 672, 672]}}, "density_of_states": {"bin_width_cm-1": 40, "percent_of_modes": [0, 4, 8, 9, 9, 9, 7, 5, 6, 4, 8, 4, 8, 9, 3, 0, 6, 0]}, "mean_frequency_cm-1": 330, "mean_frequency_by_element_cm-1": {"Y": 173, "Mo": 235, "O": 414}, "debye_temperature_of_the_mean_frequency_K": 632, "widest_gap_cm-1": 35, "branch_groups": [{"branches": 56, "range_cm-1": [0, 591], "kinetic_energy_percent": {"O": 57, "Y": 21, "Mo": 21}}, {"branches": 4, "range_cm-1": [626, 686], "kinetic_energy_percent": {"O": 95}}], "zero_point_energy_meV_per_atom": 61.3, "vibrational_free_energy_meV_per_atom": {"50 K": 61, "100 K": 59, "200 K": 50, "298 K": 32, "600 K": -59, "1000 K": -235}, "vibrational_entropy_J_per_K_mol_atoms": {"50 K": 1.4, "100 K": 5.2, "200 K": 13.5, "298 K": 20.7, "600 K": 36.0, "1000 K": 48.2}, "isochoric_heat_capacity_J_per_K_mol_atoms": {"50 K": 3.1, "100 K": 8.4, "200 K": 15.9, "298 K": 19.7, "600 K": 23.4, "1000 K": 24.4}, "isochoric_specific_heat_at_298_K_J_per_g_K": 0.424, "mean_on_site_force_constant_N_per_m": {"Y": 201, "Mo": 387, "O": 186}, "rms_displacement_along_one_axis_at_298_K_Å": {"Y": 0.076, "Mo": 0.058, "O": 0.094}, "rms_displacement_along_one_axis_at_0_K_Å": {"Y": 0.037, "Mo": 0.031, "O": 0.059}, "rms_displacement_by_axis_at_298_K_Å": {"Y": {"a": 0.063, "b": 0.089, "c": 0.073}, "Mo": {"a": 0.054, "b": 0.061, "c": 0.058}, "O": {"a": 0.085, "b": 0.106, "c": 0.09}}}, "structure": {"cell": {"a": 5.802, "b": 7.851, "c": 5.432}, "sites": [["Y", "4c", 0.0679, 0.25, 0.4791], ["Mo", "4a", 0, 0, 0], ["O", "4c", 0.4348, 0.25, 0.6371], ["O", "8d", 0.1915, 0.5669, 0.6839]], "relaxed_in": "r²SCAN+U (U = 2.7 eV on Mo)", "starting_structure": "a calculated one from the Alexandria database"}, "ground_state": {"method": "r²SCAN+U", "program": "dft", "energy_above_hull_meV_per_atom": 0, "magnetic_order": "antiferromagnetic"}, "notes_on_the_results": {"notes": ["The zone's boundary is listed only where a wave doubles the cell. The softest mode there has 49% of its kinetic energy on O, 27% on Y and 24% on Mo, and moves the atoms mostly along b. O moves furthest.", "The forces are those of its calculated antiferromagnetic order at 0 K.", "The remaining notes are on the crystal's structure and ground state.", "Learned potentials relaxed some other structures of this formula and put them higher, and DFT didn't calculate them, so one may still be lower."]}, "run_times": {"this_property": ["r²SCAN+U single point, 81 runs (spin-polarised): from 16 s (20 atoms, 64 k-points) to 92 s (40 atoms, 32 k-points) on 16 vCPUs (AMD EPYC), summing to 58 min.", "PBEsol+U single point, 2 runs (20 atoms, spin-polarised): 9 s (36 k-points) and 22 s (160 k-points) on 4 vCPUs.", "PBEsol+U relaxation (20 atoms, 36 k-points, spin-polarised, 6 steps): 15 s on 4 vCPUs (AMD EPYC 9R45).", "PBEsol+U single point with band energies, 2 runs (20 atoms, 160 k-points, spin-polarised): 50 s (bands at 100 k-points) and 96 s (bands at 20 k-points) on 4 vCPUs (Intel Xeon).", "PBEsol+U DFPT permittivity and Born charges with their ground state (20 atoms, 72 k-points, 288-point k-mesh for the field's response in a reduced basis, spin-polarised): 2.4 min on 16 vCPUs (AMD EPYC).", "phonopy, phonon spectrum and thermal properties from given force constants (20 atoms): 4 s on 4 vCPUs (AMD EPYC).", "phonopy, phonon density of states from given force constants (20 atoms): 3 s on 4 vCPUs (AMD EPYC).", "phonopy, phonon dispersion from given force constants (20 atoms): 2 s on 4 vCPUs (AMD EPYC).", "Together these used 16 vCPU-hours."]}}